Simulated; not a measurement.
{"formula": "LuPd3", "space_group": "Pm-3m", "property": "electric field gradients and quadrupole couplings", "method": {"name": "r²SCAN", "program": "our DFT code", "known_error": "In our tests on 74 crystals, 83 quadrupole couplings of various elements lay typically 10% from the measured ones, and within 25% four times in five, though small ones can be far off."}, "notes": ["The gradients are for atoms at rest. Vzz is the tensor's principal value of largest size. A coupling is the size of eQVzz/h, for the isotope's tabulated quadrupole moment Q (Stone, IAEA, INDC(NDS)-0833, 2021).", "Spin–orbit coupling is left out, which can move the gradients at and beside Lu. In our tests it moved some heavy elements' by next to nothing, and Bi's in Bi₂Se₃ by over half.", "The gradient at Pd is what is left of large parts that cancel. In our repeats of gradients over 0.3 × 10²¹ V/m² that passed our other checks, our DFT code's and VASP's sizes differed by over a quarter at 3 of 36 sites of Pd and 12 of 55 of Pt."], "structure": {"cell": {"a": 4.049}, "sites": [["Lu", "1a", 0, 0, 0], ["Pd", "3c", 0, 0.5, 0.5]], "relaxed_in": "r²SCAN", "starting_structure": "a measured one from the Crystallography Open Database"}, "values": {"sites": {"Lu": {"Vzz_1e21_V_per_m2": 0.0}, "Pd": {"Vzz_1e21_V_per_m2": -9.03, "asymmetry": 0.0, "Vzz_axis": "along ⟨100⟩", "isotope": "105Pd", "quadrupole_coupling_size_MHz": 144, "highest_NQR_line_MHz": 43.3}}}, "ground_state": {"method": "r²SCAN", "program": "our DFT code", "energy_above_hull_meV_per_atom": 0, "magnetic_order": "none"}, "notes_on_the_results": {"notes": ["Among the atoms of Pd, Vzz lies along 3 different directions.", "By Löwdin's projections, Pd's d orbitals hold 9.37 electrons, and dxy + dx²−y² − (dxz + dyz)/2 − dz² is −0.02, with z along the axis of Vzz. These counts move charge from anions to cations, so they compare only between sites with like neighbours, and to about 0.03 electron. A positive imbalance makes Vzz more positive, but uneven p orbitals, which aren't counted, often outweigh it."]}, "run_times": {"this_property": ["Our DFT code, r²SCAN single point with electric field gradients, 2 runs (4 atoms): 15 s (5,488 k-points) and 23 s (16,384 k-points) on 4 vCPUs.", "Our DFT code, r²SCAN single point (4 atoms, 3,456 k-points): 16 s on 4 vCPUs (Intel Xeon).", "Together these used 3.6 vCPU-minutes."]}}